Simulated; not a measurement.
{"formula": "K2SrP4O12", "space_group": "I-4", "property": "electronic permittivity and Born charges", "method": {"name": "HSE06 perturbation theory, with the ions held, on the structure from r²SCAN", "program": "dft", "known_error": "In our tests of HSE06 on 19 crystals without moments, the electronic permittivity was typically 2% from the measured one, and at worst 35% too low."}, "notes": ["The indices and the reflectance, at normal incidence, hold well below the gap and above the vibrations, and the polarisability is by Clausius and Mossotti's relation. A single permittivity is a mean over directions, and the single index and the reflectance follow from the mean electronic permittivity. The principal indices are listed lowest first, and the birefringence is their spread.", "Tensors have x along a and y in the plane of a and b, and a Born tensor is that of the atom at its site's listed position, with a row for each direction of the field. An element's sites are numbered in the structure's order.", "The structure's stability wasn't tested in HSE06.", "The remaining notes are on the crystal's structure and ground state.", "The gap in r²SCAN is typically 20 to 30% too narrow, by our tests."], "structure": {"cell": {"a": 7.441, "c": 10.166}, "sites": [["K", "4e", 0, 0, 0.1738], ["Sr", "2c", 0, 0.5, 0.25], ["P", "8g", 0.1585, 0.2193, 0.5338], ["O", "8g", 0.0535, 0.8045, 0.565], ["O", "8g", 0.1135, 0.6926, 0.0416], ["O", "8g", 0.1888, 0.752, 0.337]], "relaxed_in": "r²SCAN", "starting_structure": "a measured one from the Crystallography Open Database"}, "values": {"electronic_permittivity": 2.3, "refractive_index": 1.52, "principal_refractive_indices": [1.505, 1.524, 1.524], "birefringence": 0.019, "reflectance_below_the_gap": 0.042, "electronic_polarisability_Å3_per_formula_unit": 20.3, "electronic_permittivity_tensor": [[2.32, 0, 0], [0, 2.32, 0], [0, 0, 2.26]], "born_charges_e": [{"site": "K", "mean": 1.22, "tensor": [[1.14, -0.06, 0], [0.03, 1.29, 0], [0, 0, 1.24]]}, {"site": "Sr", "mean": 2.57, "tensor": [[2.48, 0.02, 0], [-0.02, 2.48, 0], [0, 0, 2.74]]}, {"site": "P", "mean": 3.33, "tensor": [[3.5, 0.16, 0.18], [0.1, 3.56, 0.07], [0.37, -0.28, 2.93]]}, {"site": "O1", "mean": -1.64, "tensor": [[-2.76, -0.3, 0.42], [-0.24, -1.02, 0.04], [0.35, -0.05, -1.13]]}, {"site": "O2", "mean": -1.45, "tensor": [[-1.79, 0.13, 0.57], [0.18, -1.21, 0.02], [0.45, 0.08, -1.35]]}, {"site": "O3", "mean": -1.5, "tensor": [[-1.21, -0.04, -0.09], [-0.13, -1.52, -0.58], [-0.3, -0.51, -1.75]]}]}, "ground_state": {"method": "r²SCAN", "program": "dft", "energy_above_hull_meV_per_atom": 0, "magnetic_order": "none"}, "run_times": {"this_property": ["HSE06 single point (19 atoms, 2×2×2 k-mesh): 11 s on 16 vCPUs (AMD EPYC).", "HSE06 DFPT permittivity and Born charges with their ground state (19 atoms, 2×2×2 k-mesh, further k-points of its own for the field's response): 29 s on 16 vCPUs (AMD EPYC).", "Together these used 11 vCPU-minutes."]}}